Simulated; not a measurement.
{"formula": "Be4H7F", "space_group": "Pmn2_1", "property": "relaxed structure and formation energy", "method": {"name": "r²SCAN", "program": "dft", "known_error": "On compounds other than oxides and halides in our tests, it missed measured formation enthalpies by 0.06 eV per atom and volumes by 1.6% on average. Its competing phases and elements may have used any of our builds. Put on one zero, their energies agreed within 0.13 meV per atom in nine of ten, but about one magnetic run in fifty ended in another state."}, "notes": ["A learned potential took the relaxation's first steps, and DFT finished it. No distortion of lower symmetry was looked for, except any that an order of spins or orbitals brings, so the crystal may be unstable against one.", "The hull is built from a list of measured and predicted phases of these elements, in the same method. Most of those were relaxed by a learned potential and then loosely by DFT, which in a few left the potential's cell as it was.", "The formation energy leaves out zero-point energy, which matters with so much hydrogen.", "A label such as Be1 counts that element's sites, in the structure's order.", "The formation energy is relative to hcp Be, H₂ molecules and F₂ molecules.", "Our list of phases has no other structure of this formula, so none was compared.", "The gap in r²SCAN is typically 20 to 30% too narrow, by our tests."], "structure": {"cell": {"a": 11.565, "b": 4.475, "c": 4.089}, "sites": [["Be", "4b", 0.0892, 0.0061, 0], ["Be", "4b", 0.248, 0.6664, 0.3091], ["H", "2a", 0, 0.833, 0.8254], ["H", "4b", 0.1435, 0.8086, 0.226], ["H", "4b", 0.1552, 0.149, 0.7491], ["H", "4b", 0.235, 0.6142, 0.6519], ["F", "2a", 0, 0.2101, 0.182]], "relaxed_in": "r²SCAN", "before_relaxation": {"source": "a calculated one from the Alexandria database", "space_group": "Pmn2_1", "cell": {"a": 11.585, "b": 4.494, "c": 4.097}, "sites": [["Be", "4b", 0.0894, 0.0054, 0], ["Be", "4b", 0.248, 0.6662, 0.3081], ["H", "2a", 0, 0.8341, 0.8252], ["H", "4b", 0.1425, 0.8048, 0.2259], ["H", "4b", 0.1559, 0.1461, 0.7484], ["H", "4b", 0.2331, 0.6142, 0.6514], ["F", "2a", 0, 0.2121, 0.184]]}}, "values": {"formation_energy_eV_per_atom": -0.455, "energy_above_hull_meV_per_atom": 62, "cohesive_energy_eV_per_atom": 3.16, "band_gap_eV": 6.42, "gap_is_direct": false, "least_direct_gap_eV": 6.5, "density_g_per_cm3": 0.97, "volume_Å3_per_atom": 8.82, "magnetic_order": "none", "dimensions_of_bonding": 3, "is_polar": true, "nearest_neighbours_Å": {"Be–H": 1.41, "Be–F": 1.57}, "neighbours": {"Be1": "3 H (1 at 1.42, 1 at 1.43 and 1 at 1.47 Å) and 1 F at 1.57 Å [BeH₃F tetrahedron, angles 94 to 120°]", "Be2": "4 H (2 at 1.41, 1 at 1.42 and 1 at 1.43 Å) [BeH₄ tetrahedron, angles 103 to 114°]", "H1": "2 Be at 1.47 Å (89° apart)", "H2, H3 and H4": "2 Be at 1.41 to 1.43 Å (124 to 145° apart)", "F": "2 Be at 1.57 Å (82° apart)"}, "shortest_distances_of_other_pairs_Å": {"Be–Be": 2.06}, "lowest_mixture_of_other_formulas": [{"formula": "BeH2", "space_group": "Ibam", "share_of_atoms": 0.875, "formation_energy_eV_per_atom": -0.09, "structure_is_from": "the Materials Project"}, {"formula": "BeF2", "space_group": "P3_121", "share_of_atoms": 0.125, "formation_energy_eV_per_atom": -3.503, "structure_is_from": "the Materials Project"}], "energy_above_that_mixture_meV_per_atom": 62}, "notes_on_the_results": {"notes": ["Through its 3 H and 1 F, Be1 shares an edge with 1 Be, and corners with 2 Be (Be–H–Be 124 to 145°). Through its 4 H, Be2 shares corners with 4 Be (Be–H–Be 124 to 145°).", "No moments survive from a start with parallel spins.", "The band gap is indirect, from a point near k = (0, 0.25, 0) to a point near k = (0.35, 0, 0). The least direct gap lies at a point near k = (0, 0.21, 0). Here k is in the reciprocal axes of the conventional cell."]}, "run_times": {"relaxation_and_ground_state": ["The learned potential PET-MAD, first guess at the structure, which DFT may not use (24 atoms): 14 s on 4 vCPUs (Intel Xeon).", "r²SCAN single point, 2 runs (24 atoms): 17 s (50 k-points, spin-polarised) and 19 s (196 k-points) on 4 vCPUs (Intel Xeon).", "r²SCAN relaxation (24 atoms, 50 k-points, 6 steps): 5 s on 16 vCPUs (AMD EPYC).", "r²SCAN single point with band energies (24 atoms, 50 k-points, bands at 85 k-points): 15 s on 16 vCPUs (Intel Xeon).", "r²SCAN single point with band energies, 2 runs (24 atoms, 50 k-points): 14 s (bands at 22 k-points) and 15 s (bands at 8 k-points) on 4 vCPUs (Intel Xeon).", "Together these used 11 vCPU-minutes."]}}